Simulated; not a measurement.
{"material": "amorphous Si₀.₉Lu₀.₁O₁.₉₅ on GaN", "family": "amorphous insulators on GaN and silicon carbide", "design": {"channel": "GaN", "host": "Si", "guest": "Lu", "share": 0.1, "nitrogen": 0}, "what": "one cell of amorphous Si₀.₉Lu₀.₁O₁.₉₅", "formula": "Lu4O76Si35", "method": "Quenched from the melt with the learned potential PET-MAD, which also gave the vibrations, and relaxed with its cell in r²SCAN (our DFT code). The gap with vibrations is from one snapshot, so its difference from the gap at rest is noisy. A gap is at Γ. It passes over one filled level for every 20 anions, and up to as many empty ones that are spread over fewer than ten atoms. The optical permittivity is from r²SCAN in VASP.", "check_against_measurements": {"summary": "Barriers for holes were compared with 18 photoemission values from three groups, mostly of simple oxides on GaN. A change of insulator within one group's values was 0.63 eV off, against 1.03 eV for predicting no change, but among the metal oxides alone it was hardly better than predicting no change. Barriers for electrons failed the same check (1.6 eV off, no better than no change), and oxynitrides, the interface's own dipole and the other properties are unchecked.", "properties": {"barrier for holes": {"bar": "missed, with an error in a change of 0.63 eV, where 0.5 was allowed and predicting no change gives 1.03", "least_change_taken_as_resolved": "0.65 eV"}}, "failed": {"barrier for electrons": "an error in a change of 1.63 eV, against a bar of 0.50 and 1.60 for predicting no change"}}, "known_limit": "Against 12 measured cases on GaN and SiC, ten of this method's conduction edges were within about 0.8 eV, as often high as low. MgO's was about 3 eV too low, and that of an oxide of Al and Ti 1.5 eV too high. So a change in the barrier for electrons between insulators was no better than predicting none.", "caveats": ["By our own rule, a cell is partly crystallised if its cations' strongest Bragg peak is over half a perfect crystal's. Glassy ones have 0.15 to 0.4 of it, and some lie between.", "The hybrid's gaps of these glasses can miss those of real films by about 2 eV either way. Silica's is 9.9 eV against a measured 8.9 (Afanas'ev and Stesmans, 2000), and MgO's barriers on GaN are 2.3 eV for holes and 0.1 for electrons, against a measured 1.2 and 2.8 (Supardan and colleagues, 2019)."], "quench_ps": 13.8, "partly_crystallised": false, "density_g_cm3": 2.741, "optical_permittivity_zz": 2.19, "gap_ev": {"r2scan": 5.168, "hse06": 6.277, "dielectric_dependent_pbe0": 9.133, "dielectric_dependent_pbe0_with_vibrations": 9.17}, "cations": {"Lu": {"anions_around": 5.5, "median_bond_angstrom": 2.186}, "Si": {"anions_around": 4.0, "median_bond_angstrom": 1.618}}, "largest_force_left_ev_angstrom": 0.035, "structure_from_learned_potential": {"lattice_angstrom": [[12.037, 0.0, 0.0], [0.0, 12.037, 0.0], [0.0, 0.0, 12.037]], "sites_fractional": [["Si", 0.6705, 0.2968, 0.7722], ["O", 0.3561, 0.3579, 0.6964], ["O", 0.4103, 0.6457, 0.2882], ["O", 0.1431, 0.3248, 0.8527], ["O", 0.2263, 0.5524, 0.6903], ["O", 0.0324, 0.9102, 0.7773], ["Si", 0.8797, 0.7621, 0.0025], ["Lu", 0.6227, 0.8881, 0.4932], ["O", 0.0301, 0.441, 0.4576], ["Si", 0.0264, 0.9113, 0.4289], ["O", 0.2401, 0.6875, 0.9742], ["O", 0.9167, 0.4587, 0.0902], ["Si", 0.3357, 0.2124, 0.1051], ["Si", 0.6815, 0.763, 0.8312], ["O", 0.0497, 0.2259, 0.4833], ["O", 0.3441, 0.2554, 0.8766], ["O", 0.3857, 0.5199, 0.556], ["Si", 0.5544, 0.8373, 0.0132], ["O", 0.8199, 0.0905, 0.6931], ["O", 0.4823, 0.7105, 0.6378], ["Si", 0.404, 0.5457, 0.1979], ["Si", 0.8306, 0.4907, 0.191], ["O", 0.9709, 0.036, 0.409], ["O", 0.4254, 0.798, 0.026], ["Si", 0.2972, 0.454, 0.6307], ["Si", 0.3202, 0.79, 0.9439], ["O", 0.3176, 0.2387, 0.2391], ["O", 0.6955, 0.0677, 0.5084], ["O", 0.978, 0.8528, 0.9804], ["O", 0.2887, 0.5485, 0.1317], ["O", 0.964, 0.2186, 0.2711], ["O", 0.7688, 0.1779, 0.144], ["O", 0.4672, 0.2059, 0.0894], ["O", 0.199, 0.3957, 0.5479], ["Si", 0.4713, 0.036, 0.6484], ["Si", 0.4995, 0.5907, 0.5755], ["O", 0.5074, 0.5602, 0.1144], ["O", 0.2229, 0.4326, 0.3389], ["O", 0.7392, 0.7546, 0.4927], ["Si", 0.1561, 0.4865, 0.4396], ["Si", 0.9756, 0.5179, 0.9865], ["O", 0.7229, 0.4201, 0.7772], ["Si", 0.1998, 0.9935, 0.2792], ["O", 0.9516, 0.2258, 0.8181], ["O", 0.1454, 0.9066, 0.3655], ["O", 0.0581, 0.9056, 0.5615], ["Si", 0.4171, 0.2604, 0.7666], ["Lu", 0.4203, 0.1212, 0.373], ["O", 0.3306, 0.0047, 0.2902], ["O", 0.2799, 0.0998, 0.0573], ["Lu", 0.8195, 0.7487, 0.2993], ["Si", 0.5209, 0.69, 0.3513], ["Si", 0.2548, 0.3437, 0.9251], ["Si", 0.3851, 0.7898, 0.6904], ["O", 0.0907, 0.0357, 0.956], ["Si", 0.2331, 0.56, 0.0105], ["O", 0.8924, 0.7964, 0.649], ["O", 0.586, 0.1096, 0.3048], ["Si", 0.7016, 0.1128, 0.6339], ["Si", 0.7817, 0.7322, 0.6167], ["Si", 0.189, 0.6615, 0.6151], ["O", 0.9273, 0.6399, 0.9652], ["Si", 0.0179, 0.8352, 0.6669], ["O", 0.1586, 0.9565, 0.1548], ["O", 0.7831, 0.1798, 0.3589], ["O", 0.9473, 0.8155, 0.3888], ["O", 0.8659, 0.5826, 0.2786], ["O", 0.6906, 0.7964, 0.6981], ["O", 0.6019, 0.0387, 0.6904], ["O", 0.8844, 0.0335, 0.8901], ["O", 0.0219, 0.3576, 0.6704], ["O", 0.1474, 0.1159, 0.3158], ["O", 0.5405, 0.2963, 0.8034], ["O", 0.2907, 0.4744, 0.9211], ["O", 0.721, 0.536, 0.1216], ["O", 0.509, 0.8128, 0.3955], ["Si", 0.3325, 0.347, 0.3222], ["O", 0.5793, 0.8343, 0.8787], ["O", 0.6599, 0.6277, 0.8307], ["Si", 0.8501, 0.1393, 0.8172], ["O", 0.373, 0.2841, 0.4308], ["O", 0.5502, 0.6066, 0.4544], ["O", 0.4202, 0.4289, 0.2621], ["O", 0.5791, 0.5182, 0.6549], ["O", 0.7388, 0.2109, 0.853], ["O", 0.7913, 0.7901, 0.9015], ["O", 0.2562, 0.3111, 0.0544], ["O", 0.281, 0.7584, 0.6108], ["O", 0.5829, 0.9541, 0.0665], ["O", 0.4112, 0.1446, 0.6998], ["O", 0.2538, 0.9047, 0.9559], ["O", 0.4184, 0.9192, 0.6867], ["O", 0.8055, 0.3707, 0.2485], ["Si", 0.8305, 0.2389, 0.245], ["Si", 0.1959, 0.999, 0.0329], ["O", 0.6268, 0.7322, 0.0584], ["O", 0.106, 0.5223, 0.017], ["O", 0.9625, 0.443, 0.8721], ["O", 0.3564, 0.7627, 0.8169], ["Si", 0.6235, 0.6244, 0.136], ["O", 0.7181, 0.9437, 0.3494], ["Si", 0.6883, 0.5421, 0.7311], ["Si", 0.9966, 0.9566, 0.8998], ["Si", 0.7023, 0.0752, 0.3697], ["Lu", 0.608, 0.1133, 0.1222], ["O", 0.173, 0.6097, 0.4875], ["O", 0.0824, 0.7152, 0.6722], ["O", 0.4746, 0.0316, 0.5156], ["O", 0.6278, 0.6752, 0.2651], ["Si", 0.0287, 0.15, 0.3672], ["O", 0.8407, 0.7713, 0.1277], ["O", 0.6778, 0.2449, 0.6465], ["Si", 0.0185, 0.3404, 0.8069], ["Si", 0.061, 0.3418, 0.5454], ["O", 0.7831, 0.6013, 0.6543]]}, "structure_after_r2scan": {"lattice_angstrom": [[12.564, 0.221, -0.294], [0.221, 11.763, -0.397], [-0.294, -0.397, 11.905]], "sites_fractional": [["Si", 0.6645, 0.3063, 0.7888], ["O", 0.3715, 0.3693, 0.7005], ["O", 0.4161, 0.6547, 0.2805], ["O", 0.1376, 0.2906, 0.8582], ["O", 0.2502, 0.5681, 0.6875], ["O", 0.0169, 0.9159, 0.7848], ["Si", 0.8686, 0.7742, 0.0043], ["Lu", 0.6369, 0.8921, 0.5], ["O", 0.0393, 0.4435, 0.4605], ["Si", 0.0283, 0.9068, 0.4287], ["O", 0.2442, 0.6859, 0.9606], ["O", 0.9165, 0.464, 0.0854], ["Si", 0.3322, 0.2053, 0.1086], ["Si", 0.6801, 0.772, 0.8238], ["O", 0.06, 0.2253, 0.4812], ["O", 0.3461, 0.261, 0.8735], ["O", 0.391, 0.5144, 0.5443], ["Si", 0.5482, 0.8262, 0.0068], ["O", 0.8104, 0.0913, 0.6998], ["O", 0.4822, 0.7069, 0.635], ["Si", 0.4041, 0.5443, 0.1927], ["Si", 0.8264, 0.487, 0.1812], ["O", 0.9752, 0.0342, 0.4076], ["O", 0.4233, 0.7982, 0.0156], ["Si", 0.3116, 0.4593, 0.6265], ["Si", 0.3184, 0.7874, 0.9332], ["O", 0.3164, 0.2338, 0.2438], ["O", 0.6929, 0.0792, 0.508], ["O", 0.9641, 0.8608, 0.9872], ["O", 0.2916, 0.5539, 0.1249], ["O", 0.954, 0.2078, 0.2719], ["O", 0.7618, 0.1613, 0.1431], ["O", 0.4575, 0.1956, 0.0926], ["O", 0.2064, 0.3984, 0.5505], ["Si", 0.4804, 0.0357, 0.6489], ["Si", 0.5011, 0.584, 0.565], ["O", 0.5051, 0.5416, 0.1127], ["O", 0.2231, 0.4312, 0.3398], ["O", 0.7508, 0.7523, 0.4884], ["Si", 0.1578, 0.4868, 0.4414], ["Si", 0.9754, 0.53, 0.9933], ["O", 0.7228, 0.4244, 0.7802], ["Si", 0.1998, 0.9816, 0.2879], ["O", 0.94, 0.2372, 0.8058], ["O", 0.1449, 0.9014, 0.3733], ["O", 0.0445, 0.9032, 0.5663], ["Si", 0.4275, 0.2738, 0.7775], ["Lu", 0.4257, 0.1197, 0.3723], ["O", 0.3236, 0.9971, 0.3131], ["O", 0.2754, 0.0901, 0.0651], ["Lu", 0.8141, 0.7595, 0.2991], ["Si", 0.5265, 0.6899, 0.3475], ["Si", 0.2458, 0.3323, 0.9253], ["Si", 0.3894, 0.7942, 0.6838], ["O", 0.0843, 0.0339, 0.9754], ["Si", 0.2202, 0.5676, 0.0106], ["O", 0.9033, 0.7709, 0.6523], ["O", 0.5869, 0.1072, 0.3046], ["Si", 0.6951, 0.1139, 0.6399], ["Si", 0.7892, 0.7233, 0.6139], ["Si", 0.2009, 0.6742, 0.6156], ["O", 0.9125, 0.6461, 0.9647], ["Si", 0.0154, 0.8332, 0.6711], ["O", 0.1734, 0.9349, 0.1567], ["O", 0.7788, 0.1821, 0.3585], ["O", 0.9545, 0.8092, 0.3786], ["O", 0.8537, 0.5854, 0.2735], ["O", 0.7003, 0.7999, 0.6914], ["O", 0.6103, 0.0245, 0.6834], ["O", 0.8865, 0.0534, 0.9034], ["O", 0.0384, 0.3601, 0.6736], ["O", 0.1393, 0.1079, 0.3071], ["O", 0.5429, 0.3149, 0.8293], ["O", 0.2533, 0.4676, 0.9159], ["O", 0.7146, 0.5217, 0.1098], ["O", 0.523, 0.8159, 0.4014], ["Si", 0.3348, 0.3506, 0.3256], ["O", 0.5742, 0.8347, 0.8726], ["O", 0.6628, 0.6356, 0.8181], ["Si", 0.8473, 0.1512, 0.8234], ["O", 0.383, 0.2924, 0.4346], ["O", 0.5491, 0.6005, 0.4459], ["O", 0.4111, 0.4301, 0.2618], ["O", 0.5837, 0.5101, 0.6409], ["O", 0.7401, 0.2233, 0.8657], ["O", 0.7812, 0.8066, 0.9032], ["O", 0.2576, 0.3071, 0.056], ["O", 0.2858, 0.7705, 0.5999], ["O", 0.5798, 0.9415, 0.0741], ["O", 0.4342, 0.1521, 0.7081], ["O", 0.246, 0.9017, 0.9455], ["O", 0.4256, 0.9243, 0.6871], ["O", 0.8088, 0.3658, 0.235], ["Si", 0.8258, 0.2302, 0.2438], ["Si", 0.1936, 0.9896, 0.039], ["O", 0.6134, 0.7125, 0.0462], ["O", 0.0971, 0.5563, 0.0373], ["O", 0.9826, 0.4499, 0.8754], ["O", 0.3564, 0.7648, 0.8061], ["Si", 0.616, 0.6097, 0.1285], ["O", 0.7247, 0.9411, 0.3518], ["Si", 0.6893, 0.5403, 0.7198], ["Si", 0.9883, 0.9633, 0.9119], ["Si", 0.7027, 0.0772, 0.3693], ["Lu", 0.603, 0.1082, 0.1218], ["O", 0.1725, 0.6155, 0.4879], ["O", 0.1018, 0.7272, 0.6819], ["O", 0.4803, 0.0342, 0.5155], ["O", 0.624, 0.67, 0.2589], ["Si", 0.0288, 0.1443, 0.3638], ["O", 0.8278, 0.7866, 0.1276], ["O", 0.6553, 0.244, 0.662], ["Si", 0.0239, 0.3365, 0.807], ["Si", 0.0736, 0.3451, 0.5476], ["O", 0.7793, 0.5907, 0.6444]]}, "run_times": ["r²SCAN and HSE06 on the channel's crystal in our DFT code (4 atoms): 11 s on 16 vCPUs (Intel Xeon).", "melt, quench and vibrations of the glass with PET-MAD, 6 runs (115 atoms): 2,272 to 2,447 s each on 4 vCPUs (AMD EPYC).", "r²SCAN relaxation of the glass in our DFT code, 6 runs (115 atoms): 280 to 426 s each on 16 vCPUs (AMD EPYC, Intel Xeon).", "levels of the glass in our DFT code, once with HSE06 and twice with dielectric-dependent PBE0, 6 runs (115 atoms): 407 to 612 s each on 16 vCPUs (AMD EPYC, Intel Xeon).", "melt and quench of the insulator on the channel with PET-MAD, 10 runs (295 atoms): 1,513 to 5,399 s each on 16 vCPUs (AMD EPYC).", "r²SCAN relaxation of the stack in our DFT code, 10 runs (385 atoms): 357 to 681 s each on 16 vCPUs (AMD EPYC, Intel Xeon)."]}